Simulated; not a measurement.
{"formula": "NbPd7Pt4", "space_group": "P-1", "property": "orbital make-up of the electronic states", "method": {"name": "r²SCAN, with Löwdin's projections of the states", "program": "our DFT code", "known_error": "In our tests on 61 crystals, our DFT code and VASP agreed within 0.05 eV on a centre and 1 point on a share nine times in ten, but another choice of orbitals often changes a share by 10 to 60% of itself, and typically moves a centre by 0.1 eV, or by 0.3 for an early metal's d and 0.7 for a metal's p."}, "notes": ["Our DFT code projects the states on free atoms' orbitals, made orthogonal by Löwdin's method, and our own script averages over energy, so counts and shares are approximate.", "A shell's centre is the mean energy of the middle 80% of its filled states, over all its element's atoms, and its marks are the means around their 10% and 90% points. Its count includes its share of the bonds, so a formally empty shell has one too.", "Energies are from the Fermi level, and states are counted down to −12 eV, or −17 for Nb 4d. A shell may have gaps between its marks, so its centre is a mean and needn't be a level. Weight in a distant band can pull a mark far out, and the centre too.", "Densities of states are of both spins, and are converged to about 5%, except beside narrow peaks and in dips. Those at the Fermi level are averaged over about 0.1 eV, so beside a steep edge they take in its tail.", "The rest of the states lies in shells that aren't named, such as most elements' outer s, or in no orbital, as between the atoms. Most metals' empty p shells aren't projected on, so their neighbours' counts and shares take in part of that weight.", "These states are calculated without spin–orbit coupling, which would split Pt 5d."], "values": {"filled_shells": {"Nb 4d": {"electrons_per_atom": 3.8, "centre_eV": -3.52, "lower_mark_eV": -5.7, "upper_mark_eV": -0.9}, "Pd 4d": {"electrons_per_atom": 9.3, "centre_eV": -2.83, "lower_mark_eV": -5.1, "upper_mark_eV": -0.7}, "Pt 5d": {"electrons_per_atom": 8.9, "centre_eV": -3.21, "lower_mark_eV": -5.5, "upper_mark_eV": -0.6}}, "states_at_the_fermi_level_per_eV_per_atom": 0.96, "mean_states_per_eV_per_atom_in_ranges_from_the_fermi_level": {"−1.5 to 0 eV": 1.36, "−0.3 to 0 eV": 1.35, "0 to 0.3 eV": 0.69, "0 to 1.5 eV": 0.57}, "shares_at_the_fermi_level_percent": {"Pd 4d": 49, "Pt 5d": 40, "Nb 4d": 3, "the rest": 8}, "states_at_the_fermi_level_per_eV_per_atom_of_its_element": {"Nb 4d": 0.39, "Pd 4d": 0.8, "Pt 5d": 1.15}}, "structure": {"cell": {"a": 4.793, "b": 5.567, "c": 7.368, "alpha": 67.83, "beta": 89.93, "gamma": 89.94}, "sites": [["Nb", "1a", 0, 0, 0], ["Pd", "1c", 0, 0.5, 0], ["Pd", "2i", 0.1672, 0.5859, 0.329], ["Pd", "2i", 0.3351, 0.6675, 0.6659], ["Pd", "2i", 0.4991, 0.2492, 0.9996], ["Pt", "2i", 0.164, 0.0825, 0.3279], ["Pt", "2i", 0.3291, 0.161, 0.6749]], "relaxed_in": "r²SCAN", "starting_structure": "a calculated one from the Alexandria database"}, "ground_state": {"method": "r²SCAN", "program": "our DFT code", "energy_above_hull_meV_per_atom": 38, "magnetic_order": "none"}, "notes_on_the_results": {"notes": ["Within 1.5 eV of the Fermi level the density of states, per eV and atom and averaged over about 0.1 eV, is highest (1.58) at the lower end of that range. Within 1.5 eV of the Fermi level it is lowest (0.46) at +1.25 eV."]}, "run_times": {"this_property": ["Our DFT code, r²SCAN single point with density of states (12 atoms, 280 k-points, 1,820-point k-mesh for the density of states): 91 s on 16 vCPUs (AMD EPYC)."]}}